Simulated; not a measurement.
{"formula": "SrNi2Sn2", "space_group": "C2/m", "property": "plasma frequency and Fermi velocity", "method": {"name": "r²SCAN", "program": "The DFT code and BoltzTraP2 26.3.1", "known_error": "In our tests on 28 metals, its plasma frequencies missed the measured ones by 13% in the median and were mostly too high, most of all in the magnets Fe and FeSn, at 1.7 and 2.6 times the measured."}, "notes": ["BoltzTraP2 interpolated the bands from 566 irreducible k-points. The sums over the Fermi surface are at 300 K, without spin–orbit coupling. The plasma frequency is Drude's, unscreened. All electrons are taken to have one mean free path λ, which isn't calculated. Correlations that make electrons heavier are left out."], "structure": {"cell": {"a": 6.282, "b": 6.499, "c": 5.909, "beta": 116.96}, "sites": [["Sr", "2a", 0, 0, 0], ["Ni", "4h", 0, 0.2002, 0.5], ["Sn", "4i", 0.3825, 0, 0.7015]], "relaxed_in": "r²SCAN", "starting_structure": "a calculated one from the Alexandria database"}, "values": {"plasma_frequency_eV": 4.28, "rms_fermi_velocity_1e5_m_per_s": 5.32, "resistivity_times_mean_free_path_1e-16_ohm_m2": 15.4, "lowest_plasma_frequency_eV": 4.07, "highest_plasma_frequency_eV": 4.42, "resistivity_times_mean_free_path_along_best_axis_1e-16_ohm_m2": 13.7, "resistivity_times_mean_free_path_along_worst_axis_1e-16_ohm_m2": 17.6}, "ground_state": {"method": "r²SCAN", "program": "dft", "energy_above_hull_meV_per_atom": 20, "magnetic_order": "none"}, "notes_on_the_results": {"notes": ["The plasma frequency is 4.42 eV along [101], 4.35 along b and 4.07 at 3° from [10−1], with a root mean square of 4.28. On their own k-mesh, these sums have 0.53 states per eV and atom at the Fermi level.", "The resistivity times λ is 13.7 × 10⁻¹⁶ Ω m² along b, 15.5 at 13° from a and 17.6 at 13° from the normal to the ab plane, with a harmonic mean of 15.4."]}, "run_times": {"this_property": ["r²SCAN single point with band energies (5 atoms, 432 k-points, bands at 227 k-points): 29 s on 4 vCPUs (AMD EPYC).", "r²SCAN single point with band energies, 2 runs (5 atoms, 432 k-points): 10 s (bands at 566 k-points) and 12 s (bands at 320 k-points) on 16 vCPUs (AMD EPYC).", "BoltzTraP2, band interpolation and Boltzmann transport, 2 runs (5 atoms, 4 bands): 5 s (227 irreducible k-points) and 6 s (566 irreducible k-points) on 4 vCPUs (AMD EPYC).", "Together these used 8.5 vCPU-minutes."]}}